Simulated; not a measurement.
{"formula": "SrTiGeO5", "space_group": "C2/c", "property": "electronic permittivity and Born charges", "method": {"name": "HSE06 perturbation theory, with the ions held, on the structure from r²SCAN", "program": "dft", "known_error": "In our tests of HSE06 on 19 crystals without moments, the electronic permittivity was typically 2% from the measured one, and at worst 35% too low."}, "notes": ["The indices and the reflectance, at normal incidence, hold well below the gap and above the vibrations, and the polarisability is by Clausius and Mossotti's relation. A single permittivity is a mean over directions, and the single index and the reflectance follow from the mean electronic permittivity. The principal indices are listed lowest first, and the birefringence is their spread.", "Tensors have x along a and y in the plane of a and b, and a Born tensor is that of the atom at its site's listed position, with a row for each direction of the field. An element's sites are numbered in the structure's order.", "The remaining notes are on the crystal's structure and ground state.", "In a wide-gap oxide of Ti, V, Nb, Ta, Mo or W, the gap in r²SCAN is typically 0 to 15% below the measured edge of absorption, by our tests."], "caution": "Some of these results are doubtful; see the notes after them.", "values": {"electronic_permittivity": 3.99, "refractive_index": 2.0, "principal_refractive_indices": [1.927, 1.949, 2.112], "birefringence": 0.185, "reflectance_below_the_gap": 0.111, "electronic_polarisability_Å3_per_formula_unit": 12.2, "electronic_permittivity_tensor": [[3.77, 0, -0.2], [0, 3.8, 0], [-0.2, 0, 4.4]], "born_charges_e": [{"site": "Sr", "mean": 2.51, "tensor": [[2.55, 0, 0.14], [0, 2.68, 0], [0.14, 0, 2.3]]}, {"site": "Ti", "mean": 6.24, "tensor": [[5.62, 0.19, -1.41], [0.61, 5.07, 0.07], [-0.62, 0.96, 8.03]]}, {"site": "Ge", "mean": 3.64, "tensor": [[3.42, 0, 0.71], [0, 4.0, 0], [-0.14, 0, 3.5]]}, {"site": "O1", "mean": -3.24, "tensor": [[-2.01, 0, 1.99], [0, -1.81, 0], [1.93, 0, -5.91]]}, {"site": "O2", "mean": -2.25, "tensor": [[-1.83, 0.23, 0.14], [0.14, -2.86, -0.71], [0.15, -0.73, -2.05]]}, {"site": "O3", "mean": -2.33, "tensor": [[-2.96, -0.74, -0.85], [-0.82, -2.11, -0.36], [-0.81, -0.42, -1.91]]}]}, "structure": {"cell": {"a": 6.797, "b": 9.082, "c": 7.203, "beta": 113.32}, "sites": [["Sr", "4e", 0, 0.329, 0.25], ["Ti", "4a", 0, 0, 0], ["Ge", "4e", 0, 0.6863, 0.25], ["O", "4e", 0, 0.0583, 0.25], ["O", "8f", 0.0982, 0.2051, 0.6036], ["O", "8f", 0.1943, 0.433, 0.9165]], "relaxed_in": "r²SCAN", "starting_structure": "a guess, made by putting other elements into a known structure and scaling its cell"}, "ground_state": {"method": "r²SCAN", "program": "dft", "energy_above_hull_meV_per_atom": 0, "magnetic_order": "none"}, "notes_on_the_results": {"notes": ["The structure's stability wasn't tested in HSE06. In r²SCAN a vibration at Γ is imaginary, at 106i cm⁻¹."]}, "run_times": {"this_property": ["HSE06 single point (16 atoms, 16 k-points): 7 s on 16 vCPUs (AMD EPYC).", "HSE06 DFPT permittivity and Born charges with their ground state (16 atoms, 16 k-points, further k-points of its own for the field's response): 77 s on 16 vCPUs (Intel Xeon).", "Together these used 22 vCPU-minutes."]}}